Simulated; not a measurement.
{"formula": "Cu2AsSe4", "space_group": "P-42m", "property": "relaxed structure and formation energy", "method": {"name": "r²SCAN", "program": "dft", "known_error": "On compounds other than oxides and halides in our tests, it missed measured formation enthalpies by 0.06 eV per atom and volumes by 1.6% on average. Its competing phases and elements may have used any of our builds. Put on one zero, their energies agreed within 0.13 meV per atom in nine of ten, but about one magnetic run in fifty ended in another state."}, "notes": ["A learned potential took the relaxation's first steps, and DFT finished it. No distortion of lower symmetry was looked for, except any that an order of spins or orbitals brings, so the crystal may be unstable against one.", "The hull is built from a list of measured and predicted phases of these elements, in the same method. Most of those were relaxed by a learned potential and then loosely by DFT, which in a few left the potential's cell as it was.", "In our tests the cohesive energies of 22 transition metals missed by 0.4 eV per atom on average, and a compound carries its elements' errors in proportion.", "The states at the Fermi level are averaged over about 0.1 eV.", "The formation energy is relative to fcc Cu, black As (not its usual form) and trigonal Se.", "Our list of phases has no other structure of this formula, so none was compared."], "values": {"formation_energy_eV_per_atom": -0.108, "energy_above_hull_meV_per_atom": 59, "cohesive_energy_eV_per_atom": 3.07, "band_gap_eV": 0.0, "states_at_fermi_level_per_eV_per_atom": 0.76, "unenhanced_sommerfeld_coefficient_mJ_per_K2_per_mol_of_atoms": 1.79, "density_g_per_cm3": 5.42, "volume_Å3_per_atom": 22.68, "magnetic_order": "none", "dimensions_of_bonding": 3, "is_polar": false, "nearest_neighbours_Å": {"Cu–Se": 2.38, "As–Se": 2.39}, "neighbours": {"Cu": "4 Se at 2.38 Å [CuSe₄ tetrahedron, angles 105 to 112°]", "As": "4 Se at 2.39 Å [AsSe₄ tetrahedron, angles 105 to 118°]", "Se": "2 Cu at 2.38 Å and 1 As at 2.39 Å"}, "shortest_distances_of_other_pairs_Å": {"Cu–Cu": 3.93}, "lowest_mixture_of_other_formulas": [{"formula": "CuSe", "space_group": "P-3m1", "share_of_atoms": 0.571, "formation_energy_eV_per_atom": -0.203, "structure_is_from": "our own calculations"}, {"formula": "As2Se3", "space_group": "P2_1/c", "share_of_atoms": 0.357, "formation_energy_eV_per_atom": -0.141, "structure_is_from": "the Materials Project"}, {"formula": "Se", "share_of_atoms": 0.071}], "energy_above_that_mixture_meV_per_atom": 59}, "structure": {"cell": {"a": 5.563, "c": 5.13}, "sites": [["Cu", "2e", 0.5, 0, 0], ["As", "1b", 0.5, 0.5, 0.5], ["Se", "4n", 0.2402, 0.2402, 0.2595]], "relaxed_in": "r²SCAN", "before_relaxation": {"source": "a calculated one from the Alexandria database", "space_group": "P-42m", "cell": {"a": 5.634, "c": 5.158}, "sites": [["Cu", "2e", 0.5, 0, 0], ["As", "1b", 0.5, 0.5, 0.5], ["Se", "4n", 0.2382, 0.2382, 0.2588]]}}, "notes_on_the_results": {"notes": ["Through its 4 Se, Cu shares corners with 4 Cu (Cu–Se–Cu 112°) and 4 As. Through its 4 Se, As shares corners with 8 Cu.", "No lower state came from starting with parallel or opposed spins."]}, "run_times": {"relaxation_and_ground_state": ["The learned potential PET-MAD, first guess at the structure, which DFT may not use (7 atoms): 13 s on 4 vCPUs (AMD EPYC).", "r²SCAN single point, 11 runs: from 6 s (7 atoms, 256 k-points, light settings) to 27 s (14 atoms, 100 k-points, spin-polarised, light settings) on 4 vCPUs (AMD EPYC), summing to 2.7 min.", "r²SCAN single point, 2 runs (14 atoms, spin-polarised, light settings): 11 s (5×5×5 k-mesh) and 14 s (128 k-points) on 16 vCPUs (AMD EPYC).", "r²SCAN relaxation (7 atoms, 250 k-points, 4 steps): 20 s on 4 vCPUs (AMD EPYC).", "r²SCAN single point with band energies (7 atoms, 288 k-points, bands at 153 k-points): 28 s on 4 vCPUs (AMD EPYC).", "Together these used 22 vCPU-minutes."]}}